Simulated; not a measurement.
{"formula": "ScZr2Ni2", "space_group": "P4/mbm", "property": "relaxed structure and formation energy", "method": {"name": "r²SCAN", "program": "dft", "known_error": "On alloys and other crystals with few anions or none in our tests, it missed measured formation enthalpies by 0.05 eV per atom and volumes by 1.5% on average. Its competing phases and elements may have used any of our builds. Put on one zero, their energies agreed within 0.13 meV per atom in nine of ten, but about one magnetic run in fifty ended in another state."}, "notes": ["A learned potential took the relaxation's first steps, and DFT finished it. No distortion of lower symmetry was looked for, except any that an order of spins or orbitals brings, so the crystal may be unstable against one.", "The hull is built from a list of measured and predicted phases of these elements, in the same method. Most of those were relaxed by a learned potential and then loosely by DFT, which in a few left the potential's cell as it was.", "In our tests the cohesive energies of 22 transition metals missed by 0.4 eV per atom on average, and a compound carries its elements' errors in proportion.", "The states at the Fermi level are averaged over about 0.1 eV.", "The formation energy is relative to hcp Sc (ferromagnetic in r²SCAN, unlike the real metal; the moments lower that metal by about 40 meV per Sc atom), ω-Zr (lower in r²SCAN than its usual form) and ferromagnetic fcc Ni.", "Our list of phases has no other structure of this formula, so none was compared."], "values": {"formation_energy_eV_per_atom": -0.341, "energy_above_hull_meV_per_atom": 56, "cohesive_energy_eV_per_atom": 5.28, "band_gap_eV": 0.0, "states_at_fermi_level_per_eV_per_atom": 0.89, "unenhanced_sommerfeld_coefficient_mJ_per_K2_per_mol_of_atoms": 2.1, "density_g_per_cm3": 6.48, "volume_Å3_per_atom": 17.68, "magnetic_order": "none", "dimensions_of_bonding": 3, "is_polar": false, "nearest_neighbours_Å": {"Ni–Ni": 2.57, "Zr–Ni": 2.71, "Sc–Ni": 2.9}, "neighbours": {"Sc": "4 Ni at 2.90 Å, 8 Zr at 3.19 Å and 2 Sc at 3.29 Å", "Zr": "6 Ni (4 at 2.71 and 2 at 2.72 Å), 4 Sc at 3.19 Å and 3 Zr (2 at 3.29 and 1 at 3.45 Å)", "Ni": "1 Ni at 2.57 Å, 6 Zr (4 at 2.71 and 2 at 2.72 Å) and 2 Sc at 2.90 Å"}, "lowest_mixture_of_other_formulas": [{"formula": "ScZrNi", "space_group": "Pnma", "share_of_atoms": 0.6, "formation_energy_eV_per_atom": -0.357, "structure_is_by_analogy": true}, {"formula": "ZrNi", "space_group": "Cmcm", "share_of_atoms": 0.4, "formation_energy_eV_per_atom": -0.456, "structure_is_from": "the Materials Project"}], "energy_above_that_mixture_meV_per_atom": 56}, "structure": {"cell": {"a": 7.329, "c": 3.29}, "sites": [["Sc", "2a", 0, 0, 0], ["Zr", "4h", 0.1664, 0.6664, 0.5], ["Ni", "4g", 0.3758, 0.8758, 0]], "relaxed_in": "r²SCAN", "before_relaxation": {"source": "a calculated one from the Alexandria database", "space_group": "P4/mbm", "cell": {"a": 7.359, "c": 3.319}, "sites": [["Sc", "2a", 0, 0, 0], ["Zr", "4h", 0.1677, 0.6677, 0.5], ["Ni", "4g", 0.3763, 0.8763, 0]]}}, "notes_on_the_results": {"notes": ["The relaxed crystal is itself among the listed phases, one from Alexandria.", "No lower state came from starting with parallel or opposed spins."]}, "run_times": {"relaxation_and_ground_state": ["The learned potential PET-OMat, first guess at the structure, which DFT may not use (10 atoms): 18 s on 4 vCPUs (Intel Xeon).", "r²SCAN single point, 12 runs: from 16 s (10 atoms, 192 k-points, light settings) to 49 s (20 atoms, 96 k-points, spin-polarised, light settings) on 4 vCPUs (Intel Xeon), summing to 6.0 min.", "r²SCAN single point, 4 runs (spin-polarised, light settings): from 6 s to 18 s (both of those: 10 atoms, 192 k-points) on 16 vCPUs, summing to 43 s.", "r²SCAN relaxation (10 atoms, 275 k-points, 5 steps): 12 s on 16 vCPUs (Intel Xeon).", "r²SCAN single point with band energies (10 atoms, 252 k-points, bands at 148 k-points): 11 s on 16 vCPUs (Intel Xeon).", "Together these used 43 vCPU-minutes."]}}